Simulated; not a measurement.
{"formula": "Y2PtSn4", "space_group": "Amm2", "property": "Mössbauer parameters", "of": {"nucleus": "119Sn"}, "method": {"name": "r²SCAN", "program": "dft", "known_error": "In our tests its isomer shifts missed 27 measured ones by 0.12 mm/s on average, and its splittings were typically a quarter off, and too large for tin(II)."}, "notes": ["The parameters are for atoms at rest. Velocities are for the γ ray of 23.87 keV. The splitting has the sign of eQVzz, for the excited level's tabulated quadrupole moment Q of −132 mb (Stone, IAEA, INDC(NDS)-0833, 2021). A site's number counts its element's sites in the structure's order.", "The isomer shift is against CaSnO₃ or SnO₂, from the density at the nucleus by a straight line that is fitted to the measured shifts of 27 sites. How well it ranks similar crystals hasn't been tested.", "Spin–orbit coupling is left out, which can move the gradients at and beside Pt and Sn. In our tests it moved some heavy elements' by next to nothing, and Bi's in Bi₂Se₃ by over half.", "Where the asymmetry is near 1, the signs and Vzz's axis say little.", "The remaining notes are on the crystal's structure and ground state.", "r²SCAN puts grey tin, the reference for Sn, about 0.1 eV per atom too far below white tin, the metal (against the real difference in Mehl et al., arXiv:2010.07168). So a metal's formation energy can be about 0.1 eV too high for each Sn atom, as our fit to measured intermetallics also finds, with a wide scatter. That changes its energy above the hull only where elemental Sn is a competing phase."], "structure": {"cell": {"a": 4.356, "b": 4.32, "c": 18.661}, "sites": [["Y", "2a", 0, 0, 0], ["Y", "2b", 0.5, 0, 0.2178], ["Pt", "2a", 0, 0, 0.7815], ["Sn", "2a", 0, 0, 0.37], ["Sn", "2a", 0, 0, 0.644], ["Sn", "2b", 0.5, 0, 0.5453], ["Sn", "2b", 0.5, 0, 0.8681]], "relaxed_in": "r²SCAN", "starting_structure": "a guess, made by putting other elements into a known structure and scaling its cell"}, "values": {"sites": {"Sn1": {"isomer_shift_mm_per_s": 1.91, "quadrupole_splitting_mm_per_s": 1.63, "Vzz_1e21_V_per_m2": -17.3, "asymmetry": 0.94, "Vzz_axis": "along c"}, "Sn2": {"isomer_shift_mm_per_s": 1.73, "quadrupole_splitting_mm_per_s": -0.34, "Vzz_1e21_V_per_m2": 4.1, "asymmetry": 0.13, "Vzz_axis": "along a"}, "Sn3": {"isomer_shift_mm_per_s": 2.22, "quadrupole_splitting_mm_per_s": 1.45, "Vzz_1e21_V_per_m2": -15.7, "asymmetry": 0.85, "Vzz_axis": "along b"}, "Sn4": {"isomer_shift_mm_per_s": 1.91, "quadrupole_splitting_mm_per_s": 1.59, "Vzz_1e21_V_per_m2": -16.8, "asymmetry": 0.97, "Vzz_axis": "along c"}}, "mean_isomer_shift_mm_per_s": 1.94}, "ground_state": {"method": "r²SCAN", "program": "dft", "energy_above_hull_meV_per_atom": 101, "magnetic_order": "none"}, "notes_on_the_results": {"notes": ["By Löwdin's projections, Sn1's valence shell holds 1.39 s and 2.80 p electrons, of which the p orbital along the axis of Vzz holds 1.12 electrons, and the two across it 0.84 each on average; Sn3's valence shell holds 1.43 s and 2.82 p electrons, of which the p orbital along the axis of Vzz holds 1.11 electrons, and the two across it 0.85 each on average; Sn4's valence shell holds 1.39 s and 2.82 p electrons, of which the p orbital along the axis of Vzz holds 1.12 electrons, and the two across it 0.85 each on average. These counts move charge from anions to cations, so they compare only between sites with like neighbours, and to about 0.03 electron. In our tests such counts followed large changes of a gradient, but not always those of about 10%. In a few test crystals an s electron was worth about +3.6 mm/s of shift, and a p electron −0.4."]}, "run_times": {"this_property": ["r²SCAN single point with electric field gradients, 2 runs (7 atoms): 17 s (1,200 k-points) and 26 s (2,560 k-points) on 16 vCPUs (AMD EPYC).", "r²SCAN single point (7 atoms, 560 k-points): 37 s on 4 vCPUs (AMD EPYC).", "Together these used 14 vCPU-minutes."]}}